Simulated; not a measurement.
{"formula": "Sr2Al2Ge3", "space_group": "C2/m", "property": "relaxed structure and formation energy", "method": {"name": "r²SCAN", "program": "dft", "known_error": "On alloys and other crystals with few anions or none in our tests, it missed measured formation enthalpies by 0.05 eV per atom and volumes by 1.5% on average. Its competing phases and elements may have used any of our builds. Put on one zero, their energies agreed within 0.13 meV per atom in nine of ten, but about one magnetic run in fifty ended in another state."}, "notes": ["A learned potential took the relaxation's first steps, and DFT finished it. No distortion of lower symmetry was looked for, except any that an order of spins or orbitals brings, so the crystal may be unstable against one.", "The hull is built from a list of measured and predicted phases of these elements, in the same method. Most of those were relaxed by a learned potential and then loosely by DFT, which in a few left the potential's cell as it was.", "The states at the Fermi level are averaged over about 0.1 eV.", "A label such as Sr1 counts that element's sites, in the structure's order.", "The formation energy is relative to fcc Sr (ferromagnetic in r²SCAN, unlike the real metal; the moments lower that metal by about 8 meV per Sr atom), fcc Al and diamond Ge.", "Our list of phases has no other structure of this formula, so none was compared."], "values": {"formation_energy_eV_per_atom": -0.527, "energy_above_hull_meV_per_atom": 29, "cohesive_energy_eV_per_atom": 3.73, "band_gap_eV": 0.0, "states_at_fermi_level_per_eV_per_atom": 0.33, "unenhanced_sommerfeld_coefficient_mJ_per_K2_per_mol_of_atoms": 0.79, "density_g_per_cm3": 4.23, "volume_Å3_per_atom": 25.07, "magnetic_order": "none", "dimensions_of_bonding": 3, "is_polar": false, "nearest_neighbours_Å": {"Ge–Ge": 2.44, "Al–Ge": 2.56, "Sr–Ge": 3.13}, "neighbours": {"Sr1": "7 Ge at 3.22 to 3.39 Å, 3 Al (2 at 3.43 and 1 at 3.54 Å) and 1 Sr at 3.85 Å", "Sr2": "6 Ge at 3.13 to 3.27 Å, 5 Al (2 at 3.65, 2 at 3.78 and 1 at 3.81 Å) and 1 Sr at 3.85 Å", "Al1": "4 Ge (2 at 2.56, 1 at 2.57 and 1 at 2.65 Å), 3 Al (1 at 2.93 and 2 at 3.14 Å) and 3 Sr (1 at 3.54 and 2 at 3.65 Å)", "Al2": "4 Ge (2 at 2.57, 1 at 2.58 and 1 at 2.66 Å), 2 Al at 3.14 Å and 2 Sr at 3.43 Å", "Ge1": "4 Al (3 at 2.57 and 1 at 2.65 Å) and 3 Sr (1 at 3.15 and 2 at 3.19 Å)", "Ge2": "3 Al (2 at 2.56 and 1 at 2.58 Å) and 4 Sr (1 at 3.13, 2 at 3.22 and 1 at 3.28 Å)", "Ge3": "1 Ge at 2.44 Å, 1 Al at 2.66 Å (Ge–Ge–Al 121°) and 6 Sr (2 at 3.27, 2 at 3.30 and 2 at 3.39 Å)"}, "lowest_mixture_of_other_formulas": [{"formula": "Sr3Al2Ge4", "space_group": "C2/m", "share_of_atoms": 0.643, "formation_energy_eV_per_atom": -0.593, "structure_is_from": "the Materials Project"}, {"formula": "SrAl2Ge2", "space_group": "P-3m1", "share_of_atoms": 0.357, "formation_energy_eV_per_atom": -0.489, "structure_is_from": "the Materials Project"}], "energy_above_that_mixture_meV_per_atom": 29}, "structure": {"cell": {"a": 16.777, "b": 4.207, "c": 12.2, "beta": 125.41}, "sites": [["Sr", "4i", 0.1174, 0, 0.4587], ["Sr", "4i", 0.2329, 0, 0.8388], ["Al", "4i", 0.0815, 0, 0.1426], ["Al", "4i", 0.4673, 0, 0.1938], ["Ge", "4i", 0.1064, 0, 0.9535], ["Ge", "4i", 0.3498, 0, 0.7112], ["Ge", "4i", 0.4327, 0, 0.3809]], "relaxed_in": "r²SCAN", "before_relaxation": {"source": "a calculated one from the Alexandria database", "space_group": "C2/m", "cell": {"a": 16.857, "b": 4.219, "c": 12.308, "beta": 125.49}, "sites": [["Sr", "4i", 0.1158, 0, 0.4569], ["Sr", "4i", 0.233, 0, 0.839], ["Al", "4i", 0.0816, 0, 0.1422], ["Al", "4i", 0.4674, 0, 0.1955], ["Ge", "4i", 0.1068, 0, 0.9534], ["Ge", "4i", 0.3481, 0, 0.7096], ["Ge", "4i", 0.4309, 0, 0.3798]]}}, "notes_on_the_results": {"notes": ["The relaxed crystal is itself among the listed phases, one from Alexandria.", "No moments survive from a start with parallel spins."]}, "run_times": {"relaxation_and_ground_state": ["The learned potential PET-MAD, first guess at the structure, which DFT may not use (14 atoms): 13 s on 4 vCPUs (AMD EPYC).", "r²SCAN single point, 3 runs (14 atoms): from 11 s (108 k-points, light settings) to 18 s (108 k-points, spin-polarised, light settings) on 4 vCPUs (AMD EPYC), summing to 44 s.", "r²SCAN single point (14 atoms, 288 k-points): 16 s on 16 vCPUs (Intel Xeon).", "r²SCAN relaxation (14 atoms, 120 k-points, 4 steps): 13 s on 16 vCPUs (Intel Xeon).", "r²SCAN single point with band energies (14 atoms, 144 k-points, bands at 180 k-points): 45 s on 4 vCPUs (AMD EPYC 9R45).", "Together these used 15 vCPU-minutes."]}}